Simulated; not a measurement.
{"material": "amorphous Hf₀.₇Dy₀.₃O₁.₈₅ on 4H-SiC", "family": "amorphous insulators on GaN and silicon carbide", "design": {"channel": "4H-SiC", "host": "Hf", "guest": "Dy", "share": 0.3, "nitrogen": 0}, "what": "one periodic stack of amorphous Hf₀.₇Dy₀.₃O₁.₈₅ and 4H-SiC(0001), with two interfaces", "formula": "Dy10Hf23C120H24O73Si120", "method": "Quenched from the melt with the learned potential PET-MAD, and partly relaxed in r²SCAN (our DFT code) with the channel's inner planes held. The barriers use this stack's line-up, HSE06 edges for the channel, and dielectric-dependent PBE0 edges for the vibrating glass. The channel is two mirrored halves, whose backs are capped with hydrogen and face each other across a gap.", "check_against_measurements": {"summary": "Barriers for holes were compared with 18 photoemission values from three groups, mostly of simple oxides on GaN. A change of insulator within one group's values was 0.63 eV off, against 1.03 eV for predicting no change, but among the metal oxides alone it was hardly better than predicting no change. Barriers for electrons failed the same check (1.6 eV off, no better than no change), and oxynitrides, the interface's own dipole and the other properties are unchecked.", "properties": {"barrier for holes": {"bar": "missed, with an error in a change of 0.63 eV, where 0.5 was allowed and predicting no change gives 1.03", "least_change_taken_as_resolved": "0.65 eV"}}, "failed": {"barrier for electrons": "an error in a change of 1.63 eV, against a bar of 0.50 and 1.60 for predicting no change"}}, "known_limit": "Against 12 measured cases on GaN and SiC, ten of this method's conduction edges were within about 0.8 eV, as often high as low. MgO's was about 3 eV too low, and that of an oxide of Al and Ti 1.5 eV too high. So a change in the barrier for electrons between insulators was no better than predicting none. Where our DFT code holds a lanthanide's 4f shell in the core, it uses pslibrary's PAW files with an added f projector. That projector was set by agreement with VASP, so a repeat in VASP isn't wholly independent.", "caveats": ["The learned potential treated Dy as Y. DFT has Dy with its 4f shell in the core, so the edges leave out any 4f levels.", "By our own rule, a cell is partly crystallised if its cations' strongest Bragg peak is over half a perfect crystal's. Glassy ones have 0.15 to 0.4 of it, and some lie between.", "The hybrid's gaps of these glasses can miss those of real films by about 2 eV either way. Silica's is 9.9 eV against a measured 8.9 (Afanas'ev and Stesmans, 2000), and MgO's barriers on GaN are 2.3 eV for holes and 0.1 for electrons, against a measured 1.2 and 2.8 (Supardan and colleagues, 2019)."], "against_photoemission": "This very pair wasn't compared. In the check's HfO₂ on 4H-SiC, the insulator's conduction edge over the channel's valence edge is 0.23 eV above one group's measured value, and the barrier for holes is 0.57 eV above one group's measured value. This design may miss by another amount.", "quench_ps": 13.8, "partly_crystallised": false, "strongest_bragg_peak_of_the_cations": 0.433, "barriers_ev": {"electrons": 0.929, "holes": 2.034}, "r2scan_gap_at_one_k_point_ev": 2.127, "largest_force_left_ev_angstrom": 0.114, "structure_from_learned_potential": {"lattice_angstrom": [[9.228, 5.328, 0.0], [-9.228, 5.328, 0.0], [0.0, 0.0, 44.078]], "sites_fractional": [["Si", 0.9996, 0.4998, 0.6211], ["Si", 0.1669, 0.8318, 0.6237], ["Si", 0.0063, 0.006, 0.6232], ["Si", 0.1656, 0.3343, 0.6211], ["Si", 0.3315, 0.6665, 0.6221], ["Si", 0.3353, 0.1676, 0.6223], ["Si", 0.4978, 0.5005, 0.6225], ["Si", 0.6662, 0.8343, 0.6216], ["Si", 0.5016, 0.0007, 0.622], ["Si", 0.667, 0.3351, 0.62], ["Si", 0.8308, 0.6669, 0.6226], ["Si", 0.8355, 0.1694, 0.6213], ["C", 0.1667, 0.6674, 0.6076], ["C", 0.3334, 0.9987, 0.6086], ["C", 0.1693, 0.1686, 0.6075], ["C", 0.3324, 0.5016, 0.6079], ["C", 0.499, 0.8332, 0.6078], ["C", 0.4997, 0.3343, 0.6074], ["C", 0.6657, 0.6678, 0.6076], ["C", 0.8359, 0.0016, 0.6085], ["C", 0.6673, 0.1668, 0.6073], ["C", 0.8339, 0.5024, 0.6074], ["C", 0.0011, 0.8351, 0.6093], ["C", 0.9991, 0.334, 0.6066], ["Si", 0.1668, 0.6671, 0.5648], ["Si", 0.333, 0.9994, 0.5652], ["Si", 0.167, 0.1667, 0.5648], ["Si", 0.3332, 0.5005, 0.5649], ["Si", 0.4994, 0.833, 0.5648], ["Si", 0.4995, 0.3335, 0.5647], ["Si", 0.6665, 0.6668, 0.5649], ["Si", 0.8341, 0.0002, 0.565], ["Si", 0.6666, 0.1665, 0.5645], ["Si", 0.8335, 0.5008, 0.5646], ["Si", 0.0003, 0.8338, 0.5655], ["Si", 0.9997, 0.3334, 0.5643], ["C", 0.1667, 0.5, 0.5504], ["C", 0.3333, 0.8333, 0.5504], ["C", 0.1667, 1.0, 0.5504], ["C", 0.3333, 0.3333, 0.5504], ["C", 0.5, 0.6667, 0.5504], ["C", 0.5, 0.1667, 0.5504], ["C", 0.6667, 0.5, 0.5504], ["C", 0.8333, 0.8333, 0.5504], ["C", 0.6667, 1.0, 0.5504], ["C", 0.8333, 0.3333, 0.5504], ["C", 0.0, 0.6667, 0.5504], ["C", 0.0, 0.1667, 0.5504], ["Si", 0.1667, 0.5, 0.5075], ["Si", 0.3333, 0.8333, 0.5075], ["Si", 0.1667, 1.0, 0.5075], ["Si", 0.3333, 0.3333, 0.5075], ["Si", 0.5, 0.6667, 0.5075], ["Si", 0.5, 0.1667, 0.5075], ["Si", 0.6667, 0.5, 0.5075], ["Si", 0.8333, 0.8333, 0.5075], ["Si", 0.6667, 1.0, 0.5075], ["Si", 0.8333, 0.3333, 0.5075], ["Si", 0.0, 0.6667, 0.5075], ["Si", 0.0, 0.1667, 0.5075], ["C", 0.1667, 0.6667, 0.4932], ["C", 0.3333, 0.0, 0.4932], ["C", 0.1667, 0.1667, 0.4932], ["C", 0.3333, 0.5, 0.4932], ["C", 0.5, 0.8333, 0.4932], ["C", 0.5, 0.3333, 0.4932], ["C", 0.6667, 0.6667, 0.4932], ["C", 0.8333, 0.0, 0.4932], ["C", 0.6667, 0.1667, 0.4932], ["C", 0.8333, 0.5, 0.4932], ["C", 0.0, 0.8333, 0.4932], ["C", 0.0, 0.3333, 0.4932], ["Si", 0.1667, 0.6667, 0.4503], ["Si", 0.3333, 0.0, 0.4503], ["Si", 0.1667, 0.1667, 0.4503], ["Si", 0.3333, 0.5, 0.4503], ["Si", 0.5, 0.8333, 0.4503], ["Si", 0.5, 0.3333, 0.4503], ["Si", 0.6667, 0.6667, 0.4503], ["Si", 0.8333, 0.0, 0.4503], ["Si", 0.6667, 0.1667, 0.4503], ["Si", 0.8333, 0.5, 0.4503], ["Si", 0.0, 0.8333, 0.4503], ["Si", 0.0, 0.3333, 0.4503], ["C", 1.0, 0.5, 0.4362], ["C", 0.1667, 0.8333, 0.4362], ["C", 0.0, 0.0, 0.4362], ["C", 0.1667, 0.3333, 0.4362], ["C", 0.3333, 0.6667, 0.4362], ["C", 0.3333, 0.1667, 0.4362], ["C", 0.5, 0.5, 0.4362], ["C", 0.6667, 0.8333, 0.4362], ["C", 0.5, 1.0, 0.4362], ["C", 0.6667, 0.3333, 0.4362], ["C", 0.8333, 0.6667, 0.4362], ["C", 0.8333, 0.1667, 0.4362], ["Si", 1.0, 0.5, 0.3932], ["Si", 0.1667, 0.8333, 0.3932], ["Si", 0.0, 0.0, 0.3932], ["Si", 0.1667, 0.3333, 0.3932], ["Si", 0.3333, 0.6667, 0.3932], ["Si", 0.3333, 0.1667, 0.3932], ["Si", 0.5, 0.5, 0.3932], ["Si", 0.6667, 0.8333, 0.3932], ["Si", 0.5, 1.0, 0.3932], ["Si", 0.6667, 0.3333, 0.3932], ["Si", 0.8333, 0.6667, 0.3932], ["Si", 0.8333, 0.1667, 0.3932], ["C", 0.1667, 0.6667, 0.3789], ["C", 0.3333, 0.0, 0.3789], ["C", 0.1667, 0.1667, 0.3789], ["C", 0.3333, 0.5, 0.3789], ["C", 0.5, 0.8333, 0.3789], ["C", 0.5, 0.3333, 0.3789], ["C", 0.6667, 0.6667, 0.3789], ["C", 0.8333, 0.0, 0.3789], ["C", 0.6667, 0.1667, 0.3789], ["C", 0.8333, 0.5, 0.3789], ["C", 0.0, 0.8333, 0.3789], ["C", 0.0, 0.3333, 0.3789], ["H", 0.1667, 0.6667, 0.3546], ["H", 0.3333, 0.0, 0.3546], ["H", 0.1667, 0.1667, 0.3546], ["H", 0.3333, 0.5, 0.3546], ["H", 0.5, 0.8333, 0.3546], ["H", 0.5, 0.3333, 0.3546], ["H", 0.6667, 0.6667, 0.3546], ["H", 0.8333, 0.0, 0.3546], ["H", 0.6667, 0.1667, 0.3546], ["H", 0.8333, 0.5, 0.3546], ["H", 0.0, 0.8333, 0.3546], ["H", 0.0, 0.3333, 0.3546], ["Si", 0.0006, 0.5012, 0.9992], ["Si", 0.1691, 0.8408, 0.9991], ["Si", 0.0029, 0.0044, 0.9985], ["Si", 0.1599, 0.3307, 0.9979], ["Si", 0.3342, 0.6677, 0.0075], ["Si", 0.3379, 0.1717, 0.9998], ["Si", 0.5036, 0.5008, 0.9985], ["Si", 0.6722, 0.8351, 0.9991], ["Si", 0.4986, 0.0027, 0.0004], ["Si", 0.6675, 0.3327, 0.0003], ["Si", 0.8347, 0.6692, 0.9992], ["Si", 0.8322, 0.1682, 0.9987], ["C", 0.1676, 0.6706, 0.0138], ["C", 0.3334, 0.0021, 0.0146], ["C", 0.1679, 0.1697, 0.0135], ["C", 0.3319, 0.4982, 0.0125], ["C", 0.5027, 0.8349, 0.0134], ["C", 0.5031, 0.3364, 0.0146], ["C", 0.6682, 0.668, 0.0139], ["C", 0.8358, 0.0035, 0.0135], ["C", 0.6671, 0.1664, 0.0146], ["C", 0.8348, 0.5024, 0.0136], ["C", 0.0007, 0.8361, 0.0136], ["C", 0.9982, 0.3346, 0.0138], ["Si", 0.1662, 0.6674, 0.0576], ["Si", 0.3331, 0.0008, 0.0571], ["Si", 0.1663, 0.1668, 0.0565], ["Si", 0.3328, 0.4985, 0.0572], ["Si", 0.5013, 0.8342, 0.0576], ["Si", 0.5009, 0.3339, 0.057], ["Si", 0.6676, 0.6668, 0.0567], ["Si", 0.8344, 0.0009, 0.0565], ["Si", 0.667, 0.167, 0.0571], ["Si", 0.8332, 0.5003, 0.0567], ["Si", 1.0, 0.8343, 0.0567], ["Si", 0.999, 0.3328, 0.0567], ["C", 0.1667, 0.5, 0.0713], ["C", 0.3333, 0.8333, 0.0713], ["C", 0.1667, 1.0, 0.0713], ["C", 0.3333, 0.3333, 0.0713], ["C", 0.5, 0.6667, 0.0713], ["C", 0.5, 0.1667, 0.0713], ["C", 0.6667, 0.5, 0.0713], ["C", 0.8333, 0.8333, 0.0713], ["C", 0.6667, 1.0, 0.0713], ["C", 0.8333, 0.3333, 0.0713], ["C", 0.0, 0.6667, 0.0713], ["C", 0.0, 0.1667, 0.0713], ["Si", 0.1667, 0.5, 0.1142], ["Si", 0.3333, 0.8333, 0.1142], ["Si", 0.1667, 1.0, 0.1142], ["Si", 0.3333, 0.3333, 0.1142], ["Si", 0.5, 0.6667, 0.1142], ["Si", 0.5, 0.1667, 0.1142], ["Si", 0.6667, 0.5, 0.1142], ["Si", 0.8333, 0.8333, 0.1142], ["Si", 0.6667, 1.0, 0.1142], ["Si", 0.8333, 0.3333, 0.1142], ["Si", 0.0, 0.6667, 0.1142], ["Si", 0.0, 0.1667, 0.1142], ["C", 0.1667, 0.6667, 0.1286], ["C", 0.3333, 0.0, 0.1286], ["C", 0.1667, 0.1667, 0.1286], ["C", 0.3333, 0.5, 0.1286], ["C", 0.5, 0.8333, 0.1286], ["C", 0.5, 0.3333, 0.1286], ["C", 0.6667, 0.6667, 0.1286], ["C", 0.8333, 0.0, 0.1286], ["C", 0.6667, 0.1667, 0.1286], ["C", 0.8333, 0.5, 0.1286], ["C", 0.0, 0.8333, 0.1286], ["C", 0.0, 0.3333, 0.1286], ["Si", 0.1667, 0.6667, 0.1714], ["Si", 0.3333, 0.0, 0.1714], ["Si", 0.1667, 0.1667, 0.1714], ["Si", 0.3333, 0.5, 0.1714], ["Si", 0.5, 0.8333, 0.1714], ["Si", 0.5, 0.3333, 0.1714], ["Si", 0.6667, 0.6667, 0.1714], ["Si", 0.8333, 0.0, 0.1714], ["Si", 0.6667, 0.1667, 0.1714], ["Si", 0.8333, 0.5, 0.1714], ["Si", 0.0, 0.8333, 0.1714], ["Si", 0.0, 0.3333, 0.1714], ["C", 1.0, 0.5, 0.1855], ["C", 0.1667, 0.8333, 0.1855], ["C", 0.0, 0.0, 0.1855], ["C", 0.1667, 0.3333, 0.1855], ["C", 0.3333, 0.6667, 0.1855], ["C", 0.3333, 0.1667, 0.1855], ["C", 0.5, 0.5, 0.1855], ["C", 0.6667, 0.8333, 0.1855], ["C", 0.5, 1.0, 0.1855], ["C", 0.6667, 0.3333, 0.1855], ["C", 0.8333, 0.6667, 0.1855], ["C", 0.8333, 0.1667, 0.1855], ["Si", 1.0, 0.5, 0.2285], ["Si", 0.1667, 0.8333, 0.2285], ["Si", 0.0, 0.0, 0.2285], ["Si", 0.1667, 0.3333, 0.2285], ["Si", 0.3333, 0.6667, 0.2285], ["Si", 0.3333, 0.1667, 0.2285], ["Si", 0.5, 0.5, 0.2285], ["Si", 0.6667, 0.8333, 0.2285], ["Si", 0.5, 1.0, 0.2285], ["Si", 0.6667, 0.3333, 0.2285], ["Si", 0.8333, 0.6667, 0.2285], ["Si", 0.8333, 0.1667, 0.2285], ["C", 0.1667, 0.6667, 0.2428], ["C", 0.3333, 0.0, 0.2428], ["C", 0.1667, 0.1667, 0.2428], ["C", 0.3333, 0.5, 0.2428], ["C", 0.5, 0.8333, 0.2428], ["C", 0.5, 0.3333, 0.2428], ["C", 0.6667, 0.6667, 0.2428], ["C", 0.8333, 0.0, 0.2428], ["C", 0.6667, 0.1667, 0.2428], ["C", 0.8333, 0.5, 0.2428], ["C", 0.0, 0.8333, 0.2428], ["C", 0.0, 0.3333, 0.2428], ["H", 0.1667, 0.6667, 0.2671], ["H", 0.3333, 0.0, 0.2671], ["H", 0.1667, 0.1667, 0.2671], ["H", 0.3333, 0.5, 0.2671], ["H", 0.5, 0.8333, 0.2671], ["H", 0.5, 0.3333, 0.2671], ["H", 0.6667, 0.6667, 0.2671], ["H", 0.8333, 0.0, 0.2671], ["H", 0.6667, 0.1667, 0.2671], ["H", 0.8333, 0.5, 0.2671], ["H", 0.0, 0.8333, 0.2671], ["H", 0.0, 0.3333, 0.2671], ["O", 0.3312, 0.7792, 0.786], ["O", 0.1636, 0.8422, 0.9621], ["O", 0.236, 0.0393, 0.8368], ["O", 0.2947, 0.2908, 0.7805], ["Dy", 0.8394, 0.8439, 0.6903], ["Dy", 0.1011, 0.8349, 0.8639], ["O", 0.6869, 0.8385, 0.9627], ["Dy", 0.5557, 0.8633, 0.8097], ["O", 0.5073, 0.6524, 0.8291], ["O", 0.8501, 0.2597, 0.7159], ["O", 0.5893, 0.4619, 0.7931], ["Hf", 0.751, 0.0427, 0.7476], ["O", 0.4146, 0.377, 0.8549], ["O", 0.579, 0.7306, 0.7165], ["O", 0.0083, 0.8443, 0.9105], ["O", 0.838, 0.1787, 0.6593], ["O", 0.5314, 0.9797, 0.8506], ["O", 0.8843, 0.6715, 0.8427], ["O", 0.9916, 0.5934, 0.7212], ["O", 0.3352, 0.159, 0.6591], ["Hf", 0.9569, 0.4187, 0.7494], ["Hf", 0.8096, 0.5143, 0.8084], ["O", 0.3818, 0.6288, 0.8878], ["O", 0.3631, 0.0884, 0.7258], ["O", 0.3177, 0.7865, 0.7164], ["O", 0.875, 0.0202, 0.9067], ["Hf", 0.5442, 0.2993, 0.7571], ["O", 0.014, 0.5198, 0.9627], ["O", 0.4334, 0.5875, 0.7738], ["O", 0.1587, 0.9044, 0.77], ["Dy", 0.2129, 0.0516, 0.9281], ["O", 0.3288, 0.6753, 0.6605], ["O", 0.0482, 0.884, 0.7134], ["Dy", 0.4663, 0.1767, 0.8588], ["O", 0.8398, 0.6736, 0.961], ["O", 0.0068, 0.5036, 0.6581], ["O", 0.417, 0.128, 0.7842], ["O", 0.8795, 0.2139, 0.7736], ["O", 0.0734, 0.3939, 0.8945], ["Hf", 0.6344, 0.1471, 0.9341], ["Hf", 0.6743, 0.1853, 0.6865], ["Hf", 0.0144, 0.2369, 0.6917], ["O", 0.8832, 0.0389, 0.7148], ["O", 0.1664, 0.8193, 0.6614], ["Hf", 0.1738, 0.6091, 0.8084], ["O", 0.3462, 0.1735, 0.9636], ["O", 0.5082, 0.4992, 0.9624], ["O", 0.2349, 0.739, 0.8451], ["O", 0.6253, 0.2976, 0.7151], ["O", 0.7361, 0.8875, 0.8478], ["O", 0.8269, 0.1716, 0.961], ["Hf", 0.9766, 0.7401, 0.749], ["O", 0.1882, 0.2353, 0.9054], ["O", 0.5588, 0.2481, 0.906], ["Hf", 0.2042, 0.0791, 0.7954], ["O", 0.0182, 0.6098, 0.7793], ["O", 0.8172, 0.6627, 0.6597], ["Hf", 0.1418, 0.6475, 0.6879], ["O", 0.0343, 0.102, 0.8062], ["Hf", 0.3734, 0.8164, 0.8846], ["Hf", 0.3716, 0.9397, 0.7552], ["O", 0.4989, 0.0036, 0.9639], ["Dy", 0.639, 0.4851, 0.6899], ["Hf", 0.9988, 0.2613, 0.812], ["Dy", 0.6846, 0.6744, 0.8581], ["Hf", 0.731, 0.0312, 0.8746], ["O", 0.6886, 0.3665, 0.8419], ["O", 0.205, 0.4288, 0.8322], ["Hf", 0.4978, 0.8185, 0.6898], ["O", 0.6706, 0.3237, 0.9631], ["O", 0.5729, 0.0165, 0.7711], ["Dy", 0.2862, 0.4218, 0.7414], ["O", 0.9686, 0.4611, 0.8251], ["O", 0.782, 0.6676, 0.7241], ["O", 0.8579, 0.1936, 0.8458], ["O", 0.1197, 0.4429, 0.7137], ["O", 0.0174, 0.0189, 0.6609], ["O", 0.178, 0.2167, 0.7128], ["O", 0.4953, 0.4983, 0.6589], ["Hf", 0.2146, 0.0651, 0.6957], ["O", 0.6904, 0.6775, 0.9063], ["Hf", 0.0216, 0.6675, 0.9332], ["Hf", 0.4079, 0.455, 0.8117], ["O", 0.6603, 0.8384, 0.6591], ["Hf", 0.6381, 0.6582, 0.7576], ["Hf", 0.2631, 0.4226, 0.8786], ["O", 0.8237, 0.6911, 0.7812], ["Hf", 0.8283, 0.844, 0.9322], ["O", 0.7595, 0.3841, 0.7682], ["O", 0.6697, 0.3334, 0.6573], ["O", 0.5072, 0.4451, 0.7342], ["O", 0.5991, 0.0062, 0.7137], ["O", 0.7083, 0.8664, 0.7717], ["O", 0.1256, 0.4374, 0.7763], ["Dy", 0.8766, 0.401, 0.8726], ["O", 0.1363, 0.3217, 0.9616], ["O", 0.8062, 0.2169, 0.9046], ["O", 0.5189, 0.0044, 0.6596], ["O", 0.3139, 0.9846, 0.8898], ["Dy", 0.6376, 0.4656, 0.9301], ["O", 0.8524, 0.526, 0.9085], ["O", 0.5653, 0.9569, 0.9072], ["Hf", 0.0025, 0.2311, 0.9257], ["O", 0.1688, 0.7103, 0.9023], ["O", 0.1494, 0.3281, 0.6574], ["O", 0.0045, 0.0055, 0.9607]]}, "structure_after_r2scan": {"lattice_angstrom": [[9.228, 5.328, 0.0], [-9.228, 5.328, 0.0], [0.0, 0.0, 44.078]], "sites_fractional": [["Si", 0.9991, 0.4985, 0.6211], ["Si", 0.1661, 0.831, 0.6236], ["Si", 0.005, 0.0041, 0.6232], ["Si", 0.1649, 0.3326, 0.6213], ["Si", 0.3308, 0.6649, 0.6221], ["Si", 0.3344, 0.1661, 0.6224], ["Si", 0.4976, 0.499, 0.6227], ["Si", 0.6653, 0.8327, 0.6215], ["Si", 0.5009, 0.9992, 0.6219], ["Si", 0.6666, 0.3336, 0.6201], ["Si", 0.8301, 0.665, 0.6226], ["Si", 0.8348, 0.1679, 0.6212], ["C", 0.1662, 0.6665, 0.6078], ["C", 0.333, 0.9979, 0.6086], ["C", 0.1687, 0.1674, 0.6076], ["C", 0.332, 0.5001, 0.6081], ["C", 0.4983, 0.8318, 0.6079], ["C", 0.4992, 0.333, 0.6076], ["C", 0.6651, 0.6664, 0.6077], ["C", 0.835, 0.0002, 0.6086], ["C", 0.6667, 0.1657, 0.6074], ["C", 0.8334, 0.5008, 0.6074], ["C", 0.0002, 0.8337, 0.6093], ["C", 0.9989, 0.3328, 0.6068], ["Si", 0.1667, 0.6668, 0.5648], ["Si", 0.333, 0.9992, 0.5652], ["Si", 0.1669, 0.1665, 0.5649], ["Si", 0.3331, 0.5001, 0.565], ["Si", 0.4992, 0.8326, 0.5648], ["Si", 0.4994, 0.3333, 0.5648], ["Si", 0.6663, 0.6664, 0.5649], ["Si", 0.8341, 1.0, 0.565], ["Si", 0.6666, 0.1663, 0.5645], ["Si", 0.8334, 0.5004, 0.5646], ["Si", 0.0001, 0.8335, 0.5655], ["Si", 0.9996, 0.3331, 0.5644], ["C", 0.1667, 0.5, 0.5504], ["C", 0.3333, 0.8333, 0.5504], ["C", 0.1667, 1.0, 0.5504], ["C", 0.3333, 0.3333, 0.5504], ["C", 0.5, 0.6667, 0.5504], ["C", 0.5, 0.1667, 0.5504], ["C", 0.6667, 0.5, 0.5504], ["C", 0.8333, 0.8333, 0.5504], ["C", 0.6667, 1.0, 0.5504], ["C", 0.8333, 0.3333, 0.5504], ["C", 0.0, 0.6667, 0.5504], ["C", 0.0, 0.1667, 0.5504], ["Si", 0.1667, 0.5, 0.5075], ["Si", 0.3333, 0.8333, 0.5075], ["Si", 0.1667, 1.0, 0.5075], ["Si", 0.3333, 0.3333, 0.5075], ["Si", 0.5, 0.6667, 0.5075], ["Si", 0.5, 0.1667, 0.5075], ["Si", 0.6667, 0.5, 0.5075], ["Si", 0.8333, 0.8333, 0.5075], ["Si", 0.6667, 1.0, 0.5075], ["Si", 0.8333, 0.3333, 0.5075], ["Si", 0.0, 0.6667, 0.5075], ["Si", 0.0, 0.1667, 0.5075], ["C", 0.1667, 0.6667, 0.4932], ["C", 0.3333, 0.0, 0.4932], ["C", 0.1667, 0.1667, 0.4932], ["C", 0.3333, 0.5, 0.4932], ["C", 0.5, 0.8333, 0.4932], ["C", 0.5, 0.3333, 0.4932], ["C", 0.6667, 0.6667, 0.4932], ["C", 0.8333, 0.0, 0.4932], ["C", 0.6667, 0.1667, 0.4932], ["C", 0.8333, 0.5, 0.4932], ["C", 0.0, 0.8333, 0.4932], ["C", 0.0, 0.3333, 0.4932], ["Si", 0.1667, 0.6667, 0.4503], ["Si", 0.3333, 0.0, 0.4503], ["Si", 0.1667, 0.1667, 0.4503], ["Si", 0.3333, 0.5, 0.4503], ["Si", 0.5, 0.8333, 0.4503], ["Si", 0.5, 0.3333, 0.4503], ["Si", 0.6667, 0.6667, 0.4503], ["Si", 0.8333, 0.0, 0.4503], ["Si", 0.6667, 0.1667, 0.4503], ["Si", 0.8333, 0.5, 0.4503], ["Si", 0.0, 0.8333, 0.4503], ["Si", 0.0, 0.3333, 0.4503], ["C", 1.0, 0.5, 0.4362], ["C", 0.1667, 0.8333, 0.4362], ["C", 0.0, 0.0, 0.4362], ["C", 0.1667, 0.3333, 0.4362], ["C", 0.3333, 0.6667, 0.4362], ["C", 0.3333, 0.1667, 0.4362], ["C", 0.5, 0.5, 0.4362], ["C", 0.6667, 0.8333, 0.4362], ["C", 0.5, 1.0, 0.4362], ["C", 0.6667, 0.3333, 0.4362], ["C", 0.8333, 0.6667, 0.4362], ["C", 0.8333, 0.1667, 0.4362], ["Si", 1.0, 0.5, 0.3932], ["Si", 0.1667, 0.8333, 0.3932], ["Si", 0.0, 0.0, 0.3932], ["Si", 0.1667, 0.3333, 0.3932], ["Si", 0.3333, 0.6667, 0.3932], ["Si", 0.3333, 0.1667, 0.3932], ["Si", 0.5, 0.5, 0.3932], ["Si", 0.6667, 0.8333, 0.3932], ["Si", 0.5, 1.0, 0.3932], ["Si", 0.6667, 0.3333, 0.3932], ["Si", 0.8333, 0.6667, 0.3932], ["Si", 0.8333, 0.1667, 0.3932], ["C", 0.1667, 0.6667, 0.3789], ["C", 0.3333, 0.0, 0.3789], ["C", 0.1667, 0.1667, 0.3789], ["C", 0.3333, 0.5, 0.3789], ["C", 0.5, 0.8333, 0.3789], ["C", 0.5, 0.3333, 0.3789], ["C", 0.6667, 0.6667, 0.3789], ["C", 0.8333, 0.0, 0.3789], ["C", 0.6667, 0.1667, 0.3789], ["C", 0.8333, 0.5, 0.3789], ["C", 0.0, 0.8333, 0.3789], ["C", 0.0, 0.3333, 0.3789], ["H", 0.1667, 0.6667, 0.3546], ["H", 0.3333, 0.0, 0.3546], ["H", 0.1667, 0.1667, 0.3546], ["H", 0.3333, 0.5, 0.3546], ["H", 0.5, 0.8333, 0.3546], ["H", 0.5, 0.3333, 0.3546], ["H", 0.6667, 0.6667, 0.3546], ["H", 0.8333, 0.0, 0.3546], ["H", 0.6667, 0.1667, 0.3546], ["H", 0.8333, 0.5, 0.3546], ["H", 0.0, 0.8333, 0.3546], ["H", 0.0, 0.3333, 0.3546], ["Si", 1.0, 0.4993, 0.9994], ["Si", 0.1678, 0.8381, 0.9991], ["Si", 0.0018, 0.0021, 0.9984], ["Si", 0.1591, 0.329, 0.9979], ["Si", 0.3335, 0.6662, 0.0071], ["Si", 0.3365, 0.1696, 0.9997], ["Si", 0.5026, 0.4992, 0.9986], ["Si", 0.6709, 0.833, 0.9993], ["Si", 0.4972, 0.0003, 0.0005], ["Si", 0.6663, 0.3306, 0.0002], ["Si", 0.8333, 0.6667, 0.9993], ["Si", 0.8312, 0.1662, 0.9988], ["C", 0.167, 0.6688, 0.0138], ["C", 0.3322, 0.0002, 0.0146], ["C", 0.1671, 0.1679, 0.0133], ["C", 0.3311, 0.4968, 0.0125], ["C", 0.502, 0.8333, 0.0136], ["C", 0.502, 0.3344, 0.0145], ["C", 0.6673, 0.6663, 0.014], ["C", 0.835, 0.0018, 0.0134], ["C", 0.6661, 0.1648, 0.0145], ["C", 0.8337, 0.5003, 0.0135], ["C", 0.9997, 0.8341, 0.0135], ["C", 0.9976, 0.3329, 0.0138], ["Si", 0.1662, 0.6672, 0.0576], ["Si", 0.3328, 0.0004, 0.057], ["Si", 0.1661, 0.1664, 0.0563], ["Si", 0.3326, 0.4984, 0.0571], ["Si", 0.501, 0.8337, 0.0576], ["Si", 0.5008, 0.3335, 0.0569], ["Si", 0.6675, 0.6664, 0.0567], ["Si", 0.8343, 0.0005, 0.0565], ["Si", 0.6667, 0.1667, 0.057], ["Si", 0.8328, 0.4997, 0.0566], ["Si", 0.9998, 0.834, 0.0565], ["Si", 0.9987, 0.3324, 0.0566], ["C", 0.1667, 0.5, 0.0713], ["C", 0.3333, 0.8333, 0.0713], ["C", 0.1667, 1.0, 0.0713], ["C", 0.3333, 0.3333, 0.0713], ["C", 0.5, 0.6667, 0.0713], ["C", 0.5, 0.1667, 0.0713], ["C", 0.6667, 0.5, 0.0713], ["C", 0.8333, 0.8333, 0.0713], ["C", 0.6667, 1.0, 0.0713], ["C", 0.8333, 0.3333, 0.0713], ["C", 0.0, 0.6667, 0.0713], ["C", 0.0, 0.1667, 0.0713], ["Si", 0.1667, 0.5, 0.1142], ["Si", 0.3333, 0.8333, 0.1142], ["Si", 0.1667, 1.0, 0.1142], ["Si", 0.3333, 0.3333, 0.1142], ["Si", 0.5, 0.6667, 0.1142], ["Si", 0.5, 0.1667, 0.1142], ["Si", 0.6667, 0.5, 0.1142], ["Si", 0.8333, 0.8333, 0.1142], ["Si", 0.6667, 1.0, 0.1142], ["Si", 0.8333, 0.3333, 0.1142], ["Si", 0.0, 0.6667, 0.1142], ["Si", 0.0, 0.1667, 0.1142], ["C", 0.1667, 0.6667, 0.1286], ["C", 0.3333, 0.0, 0.1286], ["C", 0.1667, 0.1667, 0.1286], ["C", 0.3333, 0.5, 0.1286], ["C", 0.5, 0.8333, 0.1286], ["C", 0.5, 0.3333, 0.1286], ["C", 0.6667, 0.6667, 0.1286], ["C", 0.8333, 0.0, 0.1286], ["C", 0.6667, 0.1667, 0.1286], ["C", 0.8333, 0.5, 0.1286], ["C", 0.0, 0.8333, 0.1286], ["C", 0.0, 0.3333, 0.1286], ["Si", 0.1667, 0.6667, 0.1714], ["Si", 0.3333, 0.0, 0.1714], ["Si", 0.1667, 0.1667, 0.1714], ["Si", 0.3333, 0.5, 0.1714], ["Si", 0.5, 0.8333, 0.1714], ["Si", 0.5, 0.3333, 0.1714], ["Si", 0.6667, 0.6667, 0.1714], ["Si", 0.8333, 0.0, 0.1714], ["Si", 0.6667, 0.1667, 0.1714], ["Si", 0.8333, 0.5, 0.1714], ["Si", 0.0, 0.8333, 0.1714], ["Si", 0.0, 0.3333, 0.1714], ["C", 1.0, 0.5, 0.1855], ["C", 0.1667, 0.8333, 0.1855], ["C", 0.0, 0.0, 0.1855], ["C", 0.1667, 0.3333, 0.1855], ["C", 0.3333, 0.6667, 0.1855], ["C", 0.3333, 0.1667, 0.1855], ["C", 0.5, 0.5, 0.1855], ["C", 0.6667, 0.8333, 0.1855], ["C", 0.5, 1.0, 0.1855], ["C", 0.6667, 0.3333, 0.1855], ["C", 0.8333, 0.6667, 0.1855], ["C", 0.8333, 0.1667, 0.1855], ["Si", 1.0, 0.5, 0.2285], ["Si", 0.1667, 0.8333, 0.2285], ["Si", 0.0, 0.0, 0.2285], ["Si", 0.1667, 0.3333, 0.2285], ["Si", 0.3333, 0.6667, 0.2285], ["Si", 0.3333, 0.1667, 0.2285], ["Si", 0.5, 0.5, 0.2285], ["Si", 0.6667, 0.8333, 0.2285], ["Si", 0.5, 1.0, 0.2285], ["Si", 0.6667, 0.3333, 0.2285], ["Si", 0.8333, 0.6667, 0.2285], ["Si", 0.8333, 0.1667, 0.2285], ["C", 0.1667, 0.6667, 0.2428], ["C", 0.3333, 0.0, 0.2428], ["C", 0.1667, 0.1667, 0.2428], ["C", 0.3333, 0.5, 0.2428], ["C", 0.5, 0.8333, 0.2428], ["C", 0.5, 0.3333, 0.2428], ["C", 0.6667, 0.6667, 0.2428], ["C", 0.8333, 0.0, 0.2428], ["C", 0.6667, 0.1667, 0.2428], ["C", 0.8333, 0.5, 0.2428], ["C", 0.0, 0.8333, 0.2428], ["C", 0.0, 0.3333, 0.2428], ["H", 0.1667, 0.6667, 0.2671], ["H", 0.3333, 0.0, 0.2671], ["H", 0.1667, 0.1667, 0.2671], ["H", 0.3333, 0.5, 0.2671], ["H", 0.5, 0.8333, 0.2671], ["H", 0.5, 0.3333, 0.2671], ["H", 0.6667, 0.6667, 0.2671], ["H", 0.8333, 0.0, 0.2671], ["H", 0.6667, 0.1667, 0.2671], ["H", 0.8333, 0.5, 0.2671], ["H", 0.0, 0.8333, 0.2671], ["H", 0.0, 0.3333, 0.2671], ["O", 0.328, 0.7713, 0.7863], ["O", 0.1612, 0.8375, 0.9619], ["O", 0.2343, 0.0291, 0.8366], ["O", 0.304, 0.282, 0.7788], ["Dy", 0.8359, 0.8388, 0.6901], ["Dy", 0.0984, 0.8259, 0.8639], ["O", 0.6846, 0.8348, 0.9627], ["Dy", 0.5512, 0.8522, 0.8099], ["O", 0.5078, 0.6422, 0.8289], ["O", 0.8472, 0.2547, 0.7157], ["O", 0.5871, 0.4522, 0.7937], ["Hf", 0.7467, 0.0328, 0.7476], ["O", 0.4109, 0.3662, 0.8549], ["O", 0.5872, 0.7396, 0.7171], ["O", 0.0046, 0.8367, 0.9105], ["O", 0.836, 0.175, 0.6593], ["O", 0.527, 0.9686, 0.8509], ["O", 0.8824, 0.6597, 0.8425], ["O", 0.9896, 0.5866, 0.7211], ["O", 0.3334, 0.156, 0.6593], ["Hf", 0.9545, 0.4103, 0.749], ["Hf", 0.8057, 0.5027, 0.8081], ["O", 0.3763, 0.6182, 0.8877], ["O", 0.3577, 0.0823, 0.7266], ["O", 0.3166, 0.7816, 0.7164], ["O", 0.8704, 0.0129, 0.9071], ["Hf", 0.5364, 0.2918, 0.7569], ["O", 0.0125, 0.5168, 0.9629], ["O", 0.4312, 0.5794, 0.774], ["O", 0.1565, 0.8941, 0.77], ["Dy", 0.2104, 0.0436, 0.9283], ["O", 0.3271, 0.6733, 0.6606], ["O", 0.0453, 0.8765, 0.7134], ["Dy", 0.4632, 0.1666, 0.8587], ["O", 0.8374, 0.6692, 0.9611], ["O", 0.0061, 0.5023, 0.6582], ["O", 0.4175, 0.1177, 0.7846], ["O", 0.8752, 0.2046, 0.7735], ["O", 0.0698, 0.3839, 0.8943], ["Hf", 0.6315, 0.1411, 0.9343], ["Hf", 0.6722, 0.1815, 0.6864], ["Hf", 0.0129, 0.2317, 0.6914], ["O", 0.8807, 0.0338, 0.7149], ["O", 0.1661, 0.82, 0.6615], ["Hf", 0.1704, 0.5995, 0.808], ["O", 0.3439, 0.1701, 0.9634], ["O", 0.5073, 0.4971, 0.9626], ["O", 0.2302, 0.7291, 0.845], ["O", 0.6196, 0.2903, 0.7152], ["O", 0.7318, 0.8764, 0.849], ["O", 0.8242, 0.1675, 0.9611], ["Hf", 0.9735, 0.7317, 0.7488], ["O", 0.1834, 0.225, 0.9058], ["O", 0.5505, 0.2383, 0.9062], ["Hf", 0.2058, 0.0697, 0.795], ["O", 0.0156, 0.6008, 0.7793], ["O", 0.8168, 0.6594, 0.6597], ["Hf", 0.1399, 0.6465, 0.6876], ["O", 0.0427, 0.1034, 0.8061], ["Hf", 0.3686, 0.8072, 0.8849], ["Hf", 0.3705, 0.9308, 0.755], ["O", 0.4965, 0.9987, 0.9641], ["Dy", 0.6394, 0.4809, 0.6897], ["Hf", 0.9939, 0.2532, 0.8118], ["Dy", 0.6836, 0.6634, 0.8582], ["Hf", 0.7265, 0.0223, 0.8749], ["O", 0.6859, 0.356, 0.8422], ["O", 0.2024, 0.4191, 0.8321], ["Hf", 0.4981, 0.8175, 0.6893], ["O", 0.6686, 0.32, 0.963], ["O", 0.5696, 0.0045, 0.7714], ["Dy", 0.2839, 0.4127, 0.7412], ["O", 0.9651, 0.4494, 0.8248], ["O", 0.78, 0.6628, 0.724], ["O", 0.8543, 0.183, 0.846], ["O", 0.1177, 0.4357, 0.7141], ["O", 0.0144, 0.0147, 0.6611], ["O", 0.1746, 0.2079, 0.7125], ["O", 0.4962, 0.4972, 0.6593], ["Hf", 0.2118, 0.0568, 0.6954], ["O", 0.6866, 0.6701, 0.9065], ["Hf", 0.0165, 0.6611, 0.9333], ["Hf", 0.4055, 0.445, 0.8117], ["O", 0.6594, 0.8361, 0.6591], ["Hf", 0.6374, 0.6542, 0.7576], ["Hf", 0.2587, 0.4117, 0.8785], ["O", 0.8207, 0.6816, 0.7811], ["Hf", 0.8237, 0.8364, 0.9324], ["O", 0.7553, 0.3755, 0.7677], ["O", 0.6694, 0.3307, 0.6575], ["O", 0.5075, 0.4443, 0.7336], ["O", 0.5955, 0.0034, 0.714], ["O", 0.7091, 0.8609, 0.773], ["O", 0.1231, 0.4267, 0.7763], ["Dy", 0.8749, 0.3941, 0.8725], ["O", 0.1345, 0.3186, 0.9615], ["O", 0.8016, 0.2094, 0.9045], ["O", 0.5175, 0.0008, 0.6597], ["O", 0.3103, 0.9744, 0.8899], ["Dy", 0.63, 0.4566, 0.9298], ["O", 0.8472, 0.5172, 0.9089], ["O", 0.5604, 0.9493, 0.9076], ["Hf", 0.9992, 0.2235, 0.9262], ["O", 0.1626, 0.7004, 0.9021], ["O", 0.1485, 0.3259, 0.6576], ["O", 0.0025, 0.0013, 0.9605]]}, "definitions": "The barrier for holes is the channel's valence edge less the insulator's, and that for electrons is the insulator's conduction edge less the channel's. By our own rule, the glass's valence edge passes over one filled level for every 20 anions, which in oxides usually puts it 0.2 to 0.7 eV under the highest, and with nitrogen can put it further. Its conduction edge passes over up to as many empty levels that are spread over fewer than ten atoms.", "run_times": ["r²SCAN and HSE06 on the channel's crystal in our DFT code (8 atoms): 8 s on 16 vCPUs (Intel Xeon).", "melt, quench and vibrations of the glass with PET-MAD, 6 runs (97 atoms): 1,526 to 1,654 s each on 4 vCPUs (AMD EPYC).", "r²SCAN relaxation of the glass in our DFT code, 6 runs (97 atoms): 229 to 455 s each on 16 vCPUs (Intel Xeon).", "levels of the glass in our DFT code, once with HSE06 and twice with dielectric-dependent PBE0, 6 runs (97 atoms): 571 to 974 s each on 16 vCPUs (Intel Xeon).", "melt and quench of the insulator on the channel with PET-MAD, 10 runs (274 atoms): 1,124 to 3,062 s each on 16 vCPUs (AMD EPYC).", "r²SCAN relaxation of the stack in our DFT code, 10 runs (370 atoms): 253 to 727 s each on 16 vCPUs (Intel Xeon)."]}